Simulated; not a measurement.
{"formula": "Sc2MnAlC", "space_group": "P4/mmm", "property": "relaxed structure and formation energy", "method": {"name": "r²SCAN", "program": "dft", "known_error": "On magnetic metals in our tests, it missed measured formation enthalpies by 0.08 eV per atom and volumes by 2% on average. Its competing phases and elements may have used any of our builds. Put on one zero, their energies agreed within 0.13 meV per atom in nine of ten, but about one magnetic run in fifty ended in another state."}, "notes": ["A learned potential took the relaxation's first steps, and DFT finished it. No distortion of lower symmetry was looked for, except any that an order of spins or orbitals brings, so the crystal may be unstable against one.", "The hull is built from a list of measured and predicted phases of these elements, in the same method. Most of those were relaxed by a learned potential and then loosely by DFT, which in a few left the potential's cell as it was.", "In our tests the cohesive energies of 22 transition metals missed by 0.4 eV per atom on average, and a compound carries its elements' errors in proportion.", "The states at the Fermi level are averaged over about 0.1 eV.", "Our list of phases has no other structure of this formula, so none was compared.", "r²SCAN can give a metal moments that are too large, or that the real one lacks, and can choose the wrong order."], "structure": {"cell": {"a": 4.506, "c": 3.955}, "sites": [["Sc", "2e", 0, 0.5, 0.5], ["Mn", "1a", 0, 0, 0], ["Al", "1c", 0.5, 0.5, 0], ["C", "1b", 0, 0, 0.5]], "relaxed_in": "r²SCAN", "before_relaxation": {"source": "a calculated one from the Alexandria database", "space_group": "P4/mmm", "cell": {"a": 4.541, "c": 3.731}, "sites": [["Sc", "2e", 0, 0.5, 0.5], ["Mn", "1a", 0, 0, 0], ["Al", "1c", 0.5, 0.5, 0], ["C", "1b", 0, 0, 0.5]]}}, "values": {"formation_energy_eV_per_atom": -0.542, "energy_above_hull_meV_per_atom": 4, "cohesive_energy_eV_per_atom": 5.04, "band_gap_eV": 0.0, "states_at_fermi_level_per_eV_per_atom": 0.27, "unenhanced_sommerfeld_coefficient_mJ_per_K2_per_mol_of_atoms": 0.64, "density_g_per_cm3": 3.8, "volume_Å3_per_atom": 16.06, "magnetic_order": "antiferromagnetic", "kind_of_order_is_decided_in_this_method": true, "net_moment_μB_per_formula_unit": 0.0, "dimensions_of_bonding": 3, "is_polar": false, "nearest_neighbours_Å": {"Mn–C": 1.98, "Sc–C": 2.25, "Sc–Al": 3.0}, "neighbours": {"Sc": "2 C at 2.25 Å (180° apart), 4 Mn at 3.00 Å, 4 Al at 3.00 Å and 4 Sc at 3.19 Å", "Mn": "2 C at 1.98 Å (180° apart), 8 Sc at 3.00 Å and 4 Al at 3.19 Å", "Al": "8 Sc at 3.00 Å and 4 Mn at 3.19 Å [cuboctahedron]", "C": "2 Mn at 1.98 Å (180° apart) and 4 Sc at 2.25 Å [CMn₂Sc₄ octahedron]"}, "shortest_distances_of_other_pairs_Å": {"Mn–Mn": 3.96, "Al–Al": 3.96}, "lowest_mixture_of_other_formulas": [{"formula": "Sc3AlC", "space_group": "Pm-3m", "share_of_atoms": 0.5, "formation_energy_eV_per_atom": -0.695, "structure_is_from": "the Materials Project"}, {"formula": "Mn3Al", "space_group": "I4/mmm", "share_of_atoms": 0.25, "formation_energy_eV_per_atom": -0.186, "structure_is_from": "our own calculations"}, {"formula": "Sc5Al3C4", "space_group": "P4/mbm", "share_of_atoms": 0.15, "formation_energy_eV_per_atom": -0.649, "structure_is_by_analogy": true}, {"formula": "Sc3MnC4", "space_group": "Immm", "share_of_atoms": 0.1, "formation_energy_eV_per_atom": -0.554, "structure_is_by_analogy": true}], "energy_above_that_mixture_meV_per_atom": 4}, "notes_on_the_results": {"notes": ["The formation energy is relative to hcp Sc (ferromagnetic in r²SCAN, unlike the real metal; the moments lower that metal by about 40 meV per Sc atom), antiferromagnetic δ-Mn (lower in r²SCAN than its usual form), fcc Al and graphite.", "Its electrons could fill whole bands, but these overlap the next by at least 1.44 eV."]}, "run_times": {"relaxation_and_ground_state": ["The learned potential PET-OMat, first guess at the structure, which DFT may not use (5 atoms): 7 s on 4 vCPUs (AMD EPYC).", "r²SCAN single point, 25 runs: from 7 s (5 atoms, 108 k-points, spin-polarised) to 24 s (10 atoms, 288 k-points, spin-polarised, light settings) on 4 vCPUs (AMD EPYC), summing to 5.5 min.", "r²SCAN single point, 5 runs (spin-polarised): from 11 s (20 atoms, 144 k-points, light settings) to 19 s (20 atoms, 192 k-points, light settings) on 16 vCPUs (AMD EPYC), summing to 76 s.", "r²SCAN relaxation, 2 runs (5 atoms, spin-polarised): 20 s (448 k-points, 5 steps) and 27 s (432 k-points, 7 steps) on 4 vCPUs (AMD EPYC).", "r²SCAN relaxation, 4 runs (spin-polarised): from 11 s (10 atoms, 256 k-points, 2 steps) to 30 s (20 atoms, 120 k-points, 6 steps) on 16 vCPUs (AMD EPYC), summing to 75 s.", "r²SCAN single point with band energies (10 atoms, 576 k-points, bands at 148 k-points, spin-polarised): 16 s on 16 vCPUs (AMD EPYC).", "Together these used 70 vCPU-minutes."]}}